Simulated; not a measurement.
{"formula": "Mn3Cr2Nb(PO4)6", "space_group": "P1", "property": "relaxed structure and formation energy", "method": {"name": "r²SCAN+U (U = 1.7 eV on Mn and 1 eV on Cr)", "program": "dft", "known_error": "On oxides and halides with a U in our tests, it missed measured formation enthalpies by 0.03 eV per atom and volumes by 1% on average. Its competing phases and elements may have used any of our builds. Put on one zero, their energies agreed within 0.13 meV per atom in nine of ten, but about one magnetic run in fifty ended in another state."}, "notes": ["A learned potential took the relaxation's first steps, and DFT finished it. No distortion of lower symmetry was looked for, except any that an order of spins or orbitals brings, so the crystal may be unstable against one.", "The hull is built from a list of measured and predicted phases of these elements, in the same method. Most of those were relaxed by a learned potential and then loosely by DFT, which in a few left the potential's cell as it was.", "The energies of the metals with a U, and of O₂, F₂ and Cl₂, each have a shift that is fitted to measured formation enthalpies.", "A label such as Mn1 counts that element's sites, in the structure's order.", "Its gap is called direct or indirect in the zone of the magnetic cell, which is twice as large as the crystal's primitive cell and folds its bands.", "In our tests on oxides, the gap in r²SCAN with a U missed measured ones by 0.5 eV on average, and was about as often too wide as too narrow.", "r²SCAN+U can choose the wrong magnetic order, or give one to a crystal that really has none.", "With a U, an order of the d orbitals can distort a crystal far more than it really does."], "caution": "Some of these results are doubtful; see the notes after them.", "structure": {"cell": {"a": 8.312, "b": 8.347, "c": 8.409, "alpha": 62.37, "beta": 62.79, "gamma": 62.67}, "sites": [["Mn", "1a", 0, 0, 0], ["Mn", "1a", 0.1993, 0.2015, 0.2032], ["Mn", "1a", 0.6936, 0.7077, 0.7052], ["Cr", "1a", 0.343, 0.3502, 0.3512], ["Cr", "1a", 0.8459, 0.8509, 0.85], ["Nb", "1a", 0.498, 0.4987, 0.5005], ["P", "1a", 0.0925, 0.8006, 0.4045], ["P", "1a", 0.2894, 0.6, 0.9167], ["P", "1a", 0.4003, 0.0986, 0.7947], ["P", "1a", 0.5984, 0.9159, 0.2928], ["P", "1a", 0.7971, 0.4035, 0.1019], ["P", "1a", 0.9111, 0.2971, 0.6097], ["O", "1a", 0.0242, 0.8171, 0.2602], ["O", "1a", 0.0932, 0.7424, 0.9079], ["O", "1a", 0.1082, 0.2804, 0.4565], ["O", "1a", 0.1789, 0.9544, 0.3418], ["O", "1a", 0.2541, 0.5942, 0.4281], ["O", "1a", 0.2584, 0.0265, 0.809], ["O", "1a", 0.2654, 0.4389, 0.1127], ["O", "1a", 0.3379, 0.1888, 0.9401], ["O", "1a", 0.3676, 0.525, 0.7445], ["O", "1a", 0.4246, 0.2592, 0.5867], ["O", "1a", 0.4361, 0.1121, 0.2739], ["O", "1a", 0.4394, 0.6642, 0.8967], ["O", "1a", 0.5174, 0.747, 0.3666], ["O", "1a", 0.5897, 0.4293, 0.2597], ["O", "1a", 0.6038, 0.9561, 0.786], ["O", "1a", 0.6646, 0.887, 0.4439], ["O", "1a", 0.7386, 0.9097, 0.0976], ["O", "1a", 0.7444, 0.3708, 0.5233], ["O", "1a", 0.7883, 0.605, 0.9577], ["O", "1a", 0.8157, 0.2547, 0.0383], ["O", "1a", 0.8693, 0.4466, 0.6844], ["O", "1a", 0.9027, 0.0988, 0.7467], ["O", "1a", 0.9475, 0.344, 0.1908], ["O", "1a", 0.9524, 0.7907, 0.6055]], "relaxed_in": "r²SCAN+U (U = 1.7 eV on Mn and 1 eV on Cr)", "before_relaxation": {"source": "a calculated one from the Materials Project", "space_group": "R3", "cell": {"a": 8.764, "c": 20.719}, "sites": [["Mn", "3a", 0, 0, 0], ["Mn", "3a", 0, 0, 0.2036], ["Mn", "3a", 0, 0, 0.4974], ["Cr", "3a", 0, 0, 0.3523], ["Cr", "3a", 0, 0, 0.8536], ["Nb", "3a", 0, 0, 0.7043], ["P", "9b", 0.0048, 0.7017, 0.1005], ["P", "9b", 0.0278, 0.3609, 0.2658], ["O", "9b", 0.0019, 0.8314, 0.7762], ["O", "9b", 0.0098, 0.793, 0.1622], ["O", "9b", 0.013, 0.1832, 0.2843], ["O", "9b", 0.0208, 0.2004, 0.6584], ["O", "9b", 0.1303, 0.4526, 0.2062], ["O", "9b", 0.1333, 0.6805, 0.7062], ["O", "9b", 0.1638, 0.4935, 0.5911], ["O", "9b", 0.1638, 0.6704, 0.0884]]}}, "values": {"formation_energy_eV_per_atom": -2.4, "energy_above_hull_meV_per_atom": 109, "band_gap_eV": 0.48, "gap_is_direct": true, "least_direct_gap_eV": 0.48, "density_g_per_cm3": 3.54, "volume_Å3_per_atom": 12.13, "magnetic_order": "antiferromagnetic", "kind_of_order_is_decided_in_this_method": true, "net_moment_μB_per_formula_unit": 0.0, "dimensions_of_bonding": 3, "is_polar": true, "nearest_neighbours_Å": {"P–O": 1.48, "Mn–O": 1.88, "Nb–O": 1.88, "Cr–O": 1.98}, "neighbours": {"Mn1": "6 O at 2.04 to 2.30 Å [MnO₆ octahedron, uneven bonds, angles 71 to 112°]", "Mn2": "6 O at 1.88 to 2.22 Å [MnO₆ octahedron, uneven bonds, angles 73 to 102°]", "Mn3": "6 O at 2.03 to 2.25 Å [MnO₆ octahedron, uneven bonds, angles 72 to 111°]", "Cr1": "6 O at 1.98 to 2.14 Å", "Cr2": "6 O at 2.01 to 2.05 Å [CrO₆ octahedron, angles 81 to 99°]", "Nb": "6 O at 1.88 to 2.08 Å [NbO₆ octahedron, uneven bonds, angles 74 to 99°]", "P1, P2, P3, P4, P5 and P6": "4 O at 1.48 to 1.63 Å", "O1, O4, O6, O8, O12, O16, O20, O21 and O23": "1 P at 1.48 to 1.52 Å and 1 Mn at 1.88 to 2.06 Å (P–O–Mn 134 to 152°)", "O2, O3, O15, O17, O19, O22 and O24": "1 P at 1.52 to 1.55 Å, 1 Cr at 1.98 to 2.05 Å and 1 Mn at 2.18 to 2.30 Å", "O5, O10 and O14": "1 P at 1.62 to 1.63 Å, 1 Nb at 2.07 to 2.08 Å and 1 Cr at 2.08 to 2.14 Å", "O7 and O11": "1 P at 1.57 Å, 1 Mn at 2.01 to 2.02 Å and 1 Cr at 2.07 to 2.09 Å", "O9, O13 and O18": "1 P at 1.58 to 1.60 Å and 1 Nb at 1.88 to 1.90 Å (P–O–Nb 157 to 161°)"}, "shortest_distances_of_other_pairs_Å": {"Mn–Cr": 2.94, "Cr–Nb": 3.03}, "lowest_mixture_of_other_formulas": [{"formula": "CrPO4", "space_group": "Imma", "share_of_atoms": 0.333, "formation_energy_eV_per_atom": -2.47, "structure_is_from": "the Materials Project"}, {"formula": "Mn2P2O7", "space_group": "C2/m", "share_of_atoms": 0.306, "formation_energy_eV_per_atom": -2.459}, {"formula": "NbO(PO4)", "space_group": "P2_1/c", "share_of_atoms": 0.194, "formation_energy_eV_per_atom": -2.8, "structure_is_from": "the Materials Project"}, {"formula": "MnPO4", "space_group": "P2_1/c", "share_of_atoms": 0.167, "formation_energy_eV_per_atom": -2.34, "structure_is_by_analogy": true}], "energy_above_that_mixture_meV_per_atom": 109}, "notes_on_the_results": {"notes": ["The crystal's relaxation began in space group R3 with 36 atoms in the primitive cell, and didn't keep that symmetry.", "Through its 6 O, each Mn shares a face with 1 Cr, and corners with 6 P. Through its 6 O, Cr1 shares faces with 1 Mn and 1 Nb, and corners with 6 P. Through its 6 O, Cr2 shares faces with 2 Mn, and corners with 6 P. Through its 6 O, Nb shares a face with 1 Cr, and corners with 6 P. Through its 4 O, each P shares corners with 3 Mn, 2 Cr and 1 Nb.", "The formation energy is relative to Mn's fitted energy, Cr's fitted energy, bcc Nb, black P (measured enthalpies usually start from red P or else from white P, which lies higher) and O₂'s fitted energy.", "No other structure of this formula was found to lie lower.", "Occupations of the d shells' natural orbitals, out of 1 for each spin, with U = 1 eV on Cr and 1.7 eV on Mn: Mn2, majority 0.99 × 3, 0.98, 0.45 and minority 0.20, 0.14, 0.08, 0.07, 0.06; Mn1, majority 1.00 × 2, 0.99 × 3 and minority 0.08 × 2, 0.03 × 3; Mn3, majority 1.00, 0.99 × 2, 0.97, 0.96 and minority 0.09, 0.08, 0.03 × 3; Cr2, majority 0.98, 0.97 × 2, 0.27, 0.26 and minority 0.21, 0.20, 0.09, 0.08 × 2. Other sites are left out.", "The electrons with a U may settle in several states, and this is the lowest that a search found in this cell. The orbitals with a U have less symmetry than the starting structure, and the atoms were free to follow."]}, "run_times": {"relaxation_and_ground_state": ["The learned potential PET-OMat, first guess at the structure, which DFT may not use (36 atoms): 34 s on 4 vCPUs (AMD EPYC).", "r²SCAN+U single point (36 atoms, 3×3×3 k-mesh, spin-polarised): 29 s on 16 vCPUs (AMD EPYC).", "r²SCAN+U search for the lowest filling of the orbitals, 2 runs (36 atoms, spin-polarised, light settings): 4.5 min (8 k-points) and 20 min (9 k-points) on 4 vCPUs (Intel Xeon).", "r²SCAN+U search for the lowest filling of the orbitals (72 atoms, 4 k-points, spin-polarised, light settings): 43 s on 16 vCPUs (AMD EPYC).", "r²SCAN+U single point, 62 runs (spin-polarised): from 23 s (36 atoms, 3×3×3 k-mesh) to 3.9 min (72 atoms, 72 k-points) on 16 vCPUs, summing to 69 min.", "r²SCAN+U relaxation, 13 runs (spin-polarised): from 1.8 min (36 atoms, 108 k-points, 2 steps) to 8.0 min (36 atoms, 108 k-points, 14 steps) on 16 vCPUs, summing to 56 min.", "r²SCAN+U single point with band energies, 2 runs (72 atoms, 72 k-points, spin-polarised): 7.1 min (bands at 114 k-points) and 7.3 min (bands at 69 k-points) on 16 vCPUs.", "Together these used 39 vCPU-hours."]}}